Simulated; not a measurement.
{"formula": "KTlSb2O4", "space_group": "C2", "property": "effective masses", "method": {"name": "r²SCAN without spin–orbit coupling or phonons, as the bare bands' conductivity masses, averaged over each edge's carriers at 300 K", "program": "The DFT code and BoltzTraP2 26.3.1", "known_error": "In our tests against HSE06 with spin–orbit coupling, r²SCAN's mean masses were 8% off for the electrons of 12 semiconductors and 13% off for the holes of nine, which were mostly too light."}, "notes": ["A carrier's mass is the harmonic mean over directions.", "The distance to the next band is the least at one k-point, among the states within 0.1 eV of the edge.", "Spin–orbit coupling on its heavy atoms can change the masses markedly.", "Coordinates of k are in the reciprocal axes of the conventional cell.", "The remaining notes are on the crystal's structure and ground state.", "The gap in r²SCAN is typically 20 to 30% too narrow, by our tests."], "caution": "Some of these results are doubtful; see the notes after them.", "values": {"electron_mass_mₑ": 0.67, "electron_masses_by_direction_mₑ": {"at 2° from a": 0.46, "along b": 0.58, "at 2° from the normal to the ab plane": 1.8}, "electron_density_of_states_mass_mₑ": 0.75, "effective_density_of_conduction_states_at_300_K_per_cm3": 1.6e+19, "conduction_bottom_at": "zone-boundary point k = (0, 1, 0)", "distance_to_the_next_conduction_band_eV": 0.66, "hole_mass_mₑ": 2.4, "hole_masses_by_direction_mₑ": {"at 14° from c": 1.1, "along b": 4.3, "at 14° from the normal to the bc plane": 8.4}, "hole_density_of_states_mass_mₑ": 5.1, "effective_density_of_valence_states_at_300_K_per_cm3": 2.9e+20, "valence_top_at": "Γ", "distance_to_the_next_valence_band_eV": 0.64}, "structure": {"cell": {"a": 7.478, "b": 9.854, "c": 5.485, "beta": 125.96}, "sites": [["K", "2a", 0, 0, 0], ["Tl", "2b", 0, 0.2792, 0.5], ["Sb", "2a", 0, 0.5542, 0], ["Sb", "2b", 0, 0.7293, 0.5], ["O", "4c", 0.1976, 0.6757, 0.9693], ["O", "4c", 0.2015, 0.6111, 0.4692]], "relaxed_in": "r²SCAN", "starting_structure": "a calculated one from the Open Quantum Materials Database"}, "ground_state": {"method": "r²SCAN", "program": "dft", "energy_above_hull_meV_per_atom": 20, "magnetic_order": "none"}, "notes_on_the_results": {"notes": ["With spin–orbit coupling the valence top is at a point near k = (0.25, 0, −0.06), so the holes' masses may differ from these."]}, "run_times": {"this_property": ["r²SCAN single point with band energies, 2 runs (8 atoms, 60 k-points): 9 s (bands at 1 k-point) and 36 s (bands at 109 k-points) on 4 vCPUs (Intel Xeon).", "r²SCAN single point with band energies, 4 runs (8 atoms, 60 k-points): from 10 s (bands at 296 k-points) to 22 s (bands at 320 k-points) on 16 vCPUs (Intel Xeon), summing to 62 s.", "BoltzTraP2, band interpolation and Boltzmann transport (8 atoms, 2 bands, 626 irreducible k-points): 8 s on 4 vCPUs (AMD EPYC).", "Together these used 20 vCPU-minutes."]}}